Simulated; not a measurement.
{"formula": "La3Ni2Zn", "space_group": "P2_1/c", "property": "plasma frequency and Fermi velocity", "method": {"name": "r²SCAN", "program": "The DFT code and BoltzTraP2 26.3.1", "known_error": "In our tests on 28 metals, its plasma frequencies missed the measured ones by 13% in the median and were mostly too high, most of all in the magnets Fe and FeSn, at 1.7 and 2.6 times the measured."}, "notes": ["BoltzTraP2 interpolated the bands from 2178 irreducible k-points. The sums over the Fermi surface are at 300 K, without spin–orbit coupling. The plasma frequency is Drude's, unscreened. All electrons are taken to have one mean free path λ, which isn't calculated. Correlations that make electrons heavier are left out."], "structure": {"cell": {"a": 9.379, "b": 7.09, "c": 9.519, "beta": 119.12}, "sites": [["La", "4e", 0.0851, 0.1478, 0.4], ["La", "4e", 0.2639, 0.5437, 0.6784], ["La", "4e", 0.3208, 0.0221, 0.8082], ["Ni", "4e", 0.1047, 0.7286, 0.9244], ["Ni", "4e", 0.4283, 0.241, 0.5943], ["Zn", "4e", 0.4111, 0.6326, 0.0477]], "relaxed_in": "r²SCAN", "starting_structure": "a calculated one from the Alexandria database"}, "values": {"plasma_frequency_eV": 1.89, "rms_fermi_velocity_1e5_m_per_s": 2.08, "resistivity_times_mean_free_path_1e-16_ohm_m2": 30.5, "lowest_plasma_frequency_eV": 1.73, "highest_plasma_frequency_eV": 2.04, "resistivity_times_mean_free_path_along_best_axis_1e-16_ohm_m2": 26.6, "resistivity_times_mean_free_path_along_worst_axis_1e-16_ohm_m2": 35.5}, "ground_state": {"method": "r²SCAN", "program": "dft", "energy_above_hull_meV_per_atom": 24, "magnetic_order": "none"}, "notes_on_the_results": {"notes": ["The plasma frequency is 2.04 eV at 2° from a, 1.90 along b and 1.73 at 2° from the normal to the ab plane, with a root mean square of 1.89. On their own k-mesh, these sums have 0.73 states per eV and atom at the Fermi level.", "The resistivity times λ is 26.6 × 10⁻¹⁶ Ω m² at 4° from a, 30.7 along b and 35.5 at 4° from the normal to the ab plane, with a harmonic mean of 30.5."]}, "run_times": {"this_property": ["r²SCAN single point with band energies, 13 runs (24 atoms, 90 k-points): from 55 s (bands at 112 k-points) to 4.5 min (bands at 320 k-points) on 16 vCPUs, summing to 37 min.", "BoltzTraP2, band interpolation and Boltzmann transport, 5 runs (24 atoms, 13 bands): from 3 s (48 irreducible k-points) to 31 s (2,178 irreducible k-points) on 4 vCPUs (Intel Xeon), summing to 45 s.", "Together these used 10 vCPU-hours."]}}